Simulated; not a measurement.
{"formula": "CaNiGe2O6", "space_group": "C2/c", "property": "dielectric response", "method": {"name": "r²SCAN+U (U = 2.4 eV on Ni) finite displacements for the vibrations and the Born charges, by forces and Berry phases, and HSE06 perturbation theory for the electronic permittivity, at 0 K, in its magnetic order", "program": "dft", "known_error": "In our tests of this method on magnetic insulators in which HSE06 gave a value, most of them with a U, the electronic permittivity was typically 5% from the measured one (12 crystals, whose mean errors reached 10%), and the static one typically 7% (15, many measured at room temperature, whose mean errors reached 21%)."}, "notes": ["The indices and the reflectance, at normal incidence, hold well below the gap and above the vibrations, and the polarisability is by Clausius and Mossotti's relation. A single permittivity is a mean over directions, and the single index and the reflectance follow from the mean electronic permittivity. The principal indices are listed lowest first, and the birefringence is their spread.", "Tensors have x along a and y in the plane of a and b, and a Born tensor is that of the atom at its site's listed position, with a row for each direction of the field. An element's sites are numbered in the structure's order.", "The listed frequencies are harmonic, at Γ and transverse, with each degenerate set given once. Stability away from Γ wasn't calculated.", "The remaining notes are on the crystal's structure and ground state.", "In our tests on oxides of divalent Mn or Ni, the gap in r²SCAN with a U was mostly too narrow, by up to 1.8 eV.", "r²SCAN+U can choose the wrong magnetic order, or give one to a crystal that really has none."], "caution": "Some of these results are doubtful; see the notes after them.", "structure": {"cell": {"a": 10.123, "b": 8.917, "c": 5.414, "beta": 105.36}, "sites": [["Ca", "4e", 0, 0.1973, 0.25], ["Ni", "4e", 0, 0.5877, 0.25], ["Ge", "8f", 0.2152, 0.0987, 0.7763], ["O", "8f", 0.108, 0.4098, 0.1328], ["O", "8f", 0.1371, 0.2645, 0.6587], ["O", "8f", 0.1402, 0.0299, 0.0183]], "relaxed_in": "r²SCAN+U (U = 2.4 eV on Ni)", "starting_structure": "a calculated one from the Materials Project"}, "values": {"static_permittivity": 9.0, "electronic_permittivity": 3.39, "ionic_permittivity": 5.6, "refractive_index": 1.84, "principal_refractive_indices": [1.825, 1.835, 1.866], "birefringence": 0.041, "reflectance_below_the_gap": 0.088, "electronic_polarisability_Å3_per_formula_unit": 12.5, "static_permittivity_tensor": [[9.56, 0, -0.05], [0, 8.45, 0], [-0.05, 0, 8.99]], "electronic_permittivity_tensor": [[3.41, 0, 0.08], [0, 3.37, 0], [0.08, 0, 3.41]], "born_charges_e": [{"site": "Ca", "mean": 2.48, "tensor": [[2.44, 0, 0.1], [0, 2.41, 0], [0.11, 0, 2.58]]}, {"site": "Ni", "mean": 2.19, "tensor": [[2.26, 0, 0.04], [0, 2.23, 0], [0.03, 0, 2.08]]}, {"site": "Ge", "mean": 3.33, "tensor": [[3.17, -0.31, 0.02], [0.13, 3.27, -0.17], [0.03, 0.04, 3.54]]}, {"site": "O1", "mean": -1.85, "tensor": [[-2.17, 0.17, -0.23], [0.09, -1.66, -0.05], [-0.25, 0, -1.71]]}, {"site": "O2", "mean": -1.83, "tensor": [[-1.71, 0.51, -0.17], [0.47, -2.04, 0.17], [-0.14, 0, -1.73]]}, {"site": "O3", "mean": -1.98, "tensor": [[-1.63, -0.17, 0.31], [-0.1, -1.88, 0.57], [0.29, 0.67, -2.43]]}], "infrared_active_frequencies_cm-1": [127, 149, 158, 188, 207, 230, 237, 239, 259, 261, 283, 306, 319, 347, 376, 380, 387, 401, 448, 494, 503, 719, 753, 764, 812, 821, 841], "permittivity_that_each_adds": [0.46, 0.14, 0.06, 0.39, 0.31, 0.59, 0.17, 0.07, 0.0, 0.06, 0.15, 0.26, 0.12, 1.04, 0.55, 0.09, 0.18, 0.12, 0.02, 0.02, 0.16, 0.21, 0.07, 0.23, 0.12, 0.02, 0.0], "other_optical_frequencies_cm-1": [92, 103, 146, 150, 159, 166, 172, 191, 211, 239, 253, 269, 281, 292, 299, 313, 340, 365, 396, 421, 433, 453, 520, 550, 722, 751, 796, 802, 832, 842], "highest_polar_longitudinal_frequency_cm-1": 877}, "ground_state": {"method": "r²SCAN+U", "program": "dft", "energy_above_hull_meV_per_atom": 6, "magnetic_order": "antiferromagnetic"}, "notes_on_the_results": {"notes": ["Those differ slightly, which adds to the error of any difference between the runs, and can by itself fail a check.", "Perturbation theory here doesn't take r²SCAN with spin, so the electronic permittivity is HSE06's, on the same structure. The field's k-mesh was a little too coarse. So HSE06's response is corrected by half of the change that PBEsol+U shows from that mesh to a converged one, since HSE06's electronic permittivity changed by about that share in our tests. Uncorrected, the mean electronic permittivity is 3.37.", "Of the 5.60 that the ions add to the mean permittivity, 1.04 comes from the vibration at 347 cm⁻¹ (kinetic energy 79% O), 0.59 from that at 230 cm⁻¹ (47% O, 21% Ge, 17% Ni and 15% Ca) and 0.55 from that at 376 cm⁻¹ (82% O and 15% Ge). The lowest vibration that adds 0.1 or more is at 127 cm⁻¹ (39% O, 28% Ni, 18% Ca and 16% Ge), and adds 0.46. The polar vibrations' mean frequency, weighted by what each adds and taken over inverse squares, is 243 cm⁻¹.", "The lowest optical vibration's kinetic energy is 63% Ge and 36% O, and the highest one's 96% O.", "The structure's symmetry forbids piezoelectricity.", "For comparison, the crystal was relaxed again and calculated wholly in PBEsol, with a U of 6.2 eV on Ni. Its volume there is 0.3% smaller. Its gap on the k-mesh is then 2.80 eV. That gives a mean electronic permittivity of 3.86 and a static one of 9.89, with the lowest vibration at 87 cm⁻¹. That relaxation, and any run in PBEsol with phonons or Berry phases, count in this record's times, but not in its values."]}, "run_times": {"this_property": ["r²SCAN+U finite-difference Γ-point phonons with their ground state (40 atoms, 24 k-points, spin-polarised): 6.9 min on 16 vCPUs (AMD EPYC).", "r²SCAN+U single point with Berry-phase polarisation, 31 runs (40 atoms, 45 k-points, spin-polarised): 18 to 78 s each on 16 vCPUs (AMD EPYC), summing to 30 min.", "HSE06 single point (40 atoms, 6 k-points, spin-polarised): 34 s on 16 vCPUs (AMD EPYC).", "HSE06 DFPT permittivity and Born charges with their ground state (40 atoms, 6 k-points, spin-polarised): 35 min on 32 vCPUs (AMD EPYC).", "PBEsol+U single point, 2 runs (40 atoms, spin-polarised): 17 s (24 k-points) and 61 s (84 k-points) on 4 vCPUs.", "PBEsol+U single point (40 atoms, 84 k-points, spin-polarised): 22 s on 16 vCPUs (AMD EPYC).", "PBEsol+U single point with band energies, 2 runs (40 atoms, 84 k-points, spin-polarised): 27 s (bands at 15 k-points) and 53 s (bands at 58 k-points) on 16 vCPUs (AMD EPYC).", "PBEsol+U single point with band energies, 2 runs (40 atoms, 84 k-points, spin-polarised): 2.4 min (bands at 58 k-points) and 3.5 min (bands at 15 k-points) on 4 vCPUs (Intel Xeon).", "PBEsol+U DFPT permittivity and Born charges with their ground state (40 atoms, 6 k-points, spin-polarised): 3.7 min on 16 vCPUs (AMD EPYC).", "PBEsol+U DFPT permittivity and Born charges with their ground state (40 atoms, 45 k-points, further k-points of its own for the field's response, spin-polarised): 2.2 min on 16 vCPUs (AMD EPYC).", "PBEsol+U relaxation (40 atoms, 24 k-points, spin-polarised, 6 steps): 43 s on 4 vCPUs (AMD EPYC 9R45).", "PBEsol+U DFPT Γ-point phonons, permittivity and Born charges with their ground state (40 atoms, 45 k-points, further k-points of its own for the field's response, spin-polarised): 8.8 min on 16 vCPUs (AMD EPYC).", "Together these used 33 vCPU-hours."]}}